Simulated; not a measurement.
{"formula": "CuZn2InSe4", "space_group": "I-42m", "property": "point defect", "of": {"defect": "interstitial H"}, "method": {"name": "HSE06 supercell at one k-point, with the atoms held where r²SCAN left them after a search in PBEsol, and corrected for its size", "program": "VASP 6.6.1, with our DFT code for the band gap and the permittivities, our DFT code for the step to the valence-band top, and pydefect 0.10.1 for the correction", "known_error": "Hydrogen's levels were 0.09 eV from measured ones on average in eight semiconductors. Any check of this hybrid's levels against measurement, here or in the notes, used r²SCAN's step from the supercell's highest filled level to the valence-band top. None was repeated with the hybrid's own step, which is used here. That step is calculated in our DFT code, and is taken to be the same in VASP."}, "notes": ["Charges from +1 to −1 were calculated, in a supercell of 48 atoms whose images lie 10.7 Å apart. There, at one mean-value k-point, away from Γ, VASP relaxed eleven defect structures with PBEsol, and then, with r²SCAN, the best at each charge that the defect held. A relaxation stops, often at its first step in the second functional, once it is predicted to gain under 4 meV more in the first or 8 meV in the second, and that gain is counted. One that runs out of steps may have up to 50 meV left. The size correction (after Kumagai and Oba) uses a static permittivity of 11.0 to 11.2 by axis.", "Only its likeliest places were calculated, so a lower one may have been missed. Only the nearest neighbours are listed, so longer bonds may be left out.", "The remaining notes are on the crystal's structure and ground state.", "r²SCAN puts Cu's and Ag's filled d levels too high, so such a compound's gap is typically 0.6 to 1.1 eV too narrow, and can close."], "values": {"host_band_gap_eV": 1.43, "stable_charges": [1, -1], "transition_levels": [{"charges": "+1/-1", "above_valence_band_eV": 1.26, "below_conduction_band_eV": 0.18}]}, "structure": {"cell": {"a": 5.735, "c": 11.497}, "sites": [["Cu", "2a", 0, 0, 0], ["Zn", "4d", 0, 0.5, 0.25], ["In", "2b", 0, 0, 0.5], ["Se", "8i", 0.2356, 0.2356, 0.1284]], "relaxed_in": "r²SCAN", "starting_structure": "a calculated one from the Materials Project"}, "ground_state": {"method": "r²SCAN", "program": "our DFT code", "energy_above_hull_meV_per_atom": 5, "magnetic_order": "none"}, "notes_on_the_results": {"notes": ["VASP then ran HSE06 on three of the defect's structures and on the perfect cell, with the atoms held. Those are the states that were stable in r²SCAN or might become so, and the hybrid hasn't tested any other charge. The valence-band top is the perfect cell's highest level, moved by HSE06's own step from its k-point to the true top, and the gap of 1.4 eV is HSE06's by our DFT code. The step from the perfect cell's highest filled level to the valence-band top is 0.30 eV, by two HSE06 runs in our DFT code on r²SCAN's structures: the perfect supercell at its one k-point, and the crystal's own cell on a k-mesh. Having only one k-point shifts that level, usually downwards through the exact exchange, and counting the step from it cancels that error.", "As the Fermi level rises through the gap, the defect's charge goes from +1 to −1. (+1/−1) lies 1.26 eV above the valence-band top and 0.18 eV below the conduction-band bottom. It takes more than one electron at once (negative U), and there the charge 0 lies 0.17 eV higher by a hydrogen-like estimate.", "Counting from the valence-band top, the study from r²SCAN's energies, in the same gap, has (+1/−1) at 1.23 eV.", "At a charge of +1, it has 1 Se at 1.54 Å and 1 Cu at 1.78 Å. At a charge of −1, it has 1 Zn at 1.82 Å and 1 In at 1.91 Å."]}, "run_times": {"this_property": ["Our DFT code, r²SCAN single point (8 atoms, 75 k-points): 10 s on 4 vCPUs (AMD EPYC).", "Our DFT code, HSE06 single point (8 atoms, 75 k-points): 33 s on 16 vCPUs (AMD EPYC).", "Our DFT code, r²SCAN single point with band energies (8 atoms, 5×5×5 k-mesh, bands at 4 k-points): 12 s on 4 vCPUs (AMD EPYC).", "Our DFT code, r²SCAN DFPT Γ-point phonons, permittivity and Born charges with their ground state (8 atoms, 200 k-points, further k-points of its own for the field's response): 70 s on 16 vCPUs (AMD EPYC).", "pydefect, finite-size charge corrections, 17 runs: 2 to 3 s each on 4 vCPUs, summing to 37 s.", "Our DFT code, HSE06 single point of the perfect supercell for the step to the valence-band top (48 atoms, 1 k-point): 12 s on 16 vCPUs (Intel Xeon).", "Our DFT code, HSE06 single point with band edges for the step to the valence-band top (8 atoms, 125 k-points): 14 s on 16 vCPUs (Intel Xeon).", "Its runs, timed or not, include those on the perfect crystal, and the semilocal search for the defect's structures."]}}